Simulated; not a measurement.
{"formula": "LiBaAs", "space_group": "P-6m2", "property": "point defect", "of": {"defect": "K on Ba's site"}, "method": {"name": "r²SCAN+rVV10 supercell at one k-point, searched from several starting structures in PBEsol, corrected for its size, and set against HSE06's band edges", "program": "VASP 6.6.1, with our DFT code for the band edges and the permittivity, and pydefect 0.10.1 for the correction", "known_error": "Twenty-four acceptors' levels were 0.26 eV from measured ones on average, and mostly too deep; formation energies were 0.5 eV off for Schottky and Frenkel pairs, nearly all in halides, and a like calculation of neutral oxygen vacancies was 0.8 eV off."}, "notes": ["Charges from +1 to −1 were calculated, in a supercell of 48 atoms whose images lie 11.9 Å apart. There, at one mean-value k-point, away from Γ, VASP relaxed eight defect structures with PBEsol, and then, with r²SCAN+rVV10, the best at each charge that the defect held. A relaxation stops, often at its first step in the second functional, once it is predicted to gain under 4 meV more in the first or 8 meV in the second, and that gain is counted. One that runs out of steps may have up to 50 meV left. The size correction (after Kumagai and Oba) uses a static permittivity of 14 to 31 by axis.", "Only the nearest neighbours are listed, so longer bonds may be left out.", "The remaining notes are on the crystal's structure and ground state.", "A real form can lie above another if it is made at high pressure or temperature. DFT can also misrank two forms, as r²SCAN puts rutile above anatase, and hcp Co above bcc."], "caution": "The crystal's structure or ground state is in some doubt; see the notes after the results.", "values": {"host_band_gap_eV": 1.22, "stable_charges": [0, -1], "transition_levels": [{"charges": "0/-1", "above_valence_band_eV": 0.01, "below_conduction_band_eV": 1.21, "kind": "shallow acceptor"}], "formation_energy_with_fermi_level_at_valence_band_top_eV": {"0": 1.21, "-1": 1.22}, "formation_energy_with_fermi_level_in_mid_gap_eV": 0.61, "growth_for_these_energies": {"favours_the_defect": "most", "chemical_potentials_from_elements_at_0_K_eV": {"K": -0.28, "Ba": -1.29}, "in_equilibrium_with": ["solid Li₄BaAs₂ from OQMD", "solid Ba₅As₄ (structure by analogy)", "solid KBaAs (structure by analogy)"]}}, "structure": {"cell": {"a": 4.506, "c": 4.571}, "sites": [["Li", "1a", 0, 0, 0], ["Ba", "1d", "1/3", "2/3", 0.5], ["As", "1e", "2/3", "1/3", 0]], "relaxed_in": "r²SCAN+rVV10", "starting_structure": "a calculated one from the Materials Project"}, "ground_state": {"method": "r²SCAN+rVV10", "program": "our DFT code", "energy_above_hull_meV_per_atom": 44, "magnetic_order": "none"}, "notes_on_the_results": {"notes": ["Aligned by the mean electrostatic potential, HSE06's valence-band top lies 0.24 eV below r²SCAN+rVV10's, and its conduction-band bottom 0.09 eV above r²SCAN+rVV10's, whose gap is 0.89 eV with the supercell's settings. Unless it is said below, a deep level stays put while those edges move, so its depth changes by that edge's shift.", "The level (0/−1) is shallow: no deeper state of its hole was found by a search that began in PBEsol, and a hydrogen-like model with a calculated band mass of 0.25 free-electron masses binds it by roughly 0.01 eV.", "At a charge of −1, it has 6 Li at 3.40 Å, 6 As at 3.53 Å and 8 Ba at 4.46 to 4.55 Å, where Ba had 6 Li at 3.46 Å, 6 As at 3.46 Å and 8 Ba at 4.51 to 4.57 Å.", "The remaining notes are on the crystal's structure and ground state.", "The crystal lies 44 meV per atom above another structure of this formula, one built by analogy with a form of LiBaP, in space group P6_3/mmc.", "At its size, the gap in r²SCAN+rVV10 is typically 20 to 40% too narrow, by our tests, and can be under half the real one."]}, "run_times": {"this_property": ["Our DFT code, r²SCAN single point, 2 runs (3 atoms): 7 s (5×5×5 k-mesh) and 7 s (8×8×8 k-mesh) on 4 vCPUs (AMD EPYC).", "Our DFT code, r²SCAN single point with band energies, 2 runs (3 atoms, 7×7×7 k-mesh): 7 s (bands at 3 k-points) and 11 s (bands at 133 k-points) on 4 vCPUs (AMD EPYC).", "Our DFT code, HSE06 single point with band energies (3 atoms, 6×6×6 k-mesh, bands at 1 k-point): 21 s on 16 vCPUs (AMD EPYC).", "Our DFT code, r²SCAN single point with band energies (3 atoms, 7×7×7 k-mesh, bands at 4 k-points): 8 s on 4 vCPUs (Intel Xeon).", "Our DFT code, r²SCAN DFPT Γ-point phonons, permittivity and Born charges with their ground state (3 atoms, 7×7×7 k-mesh, further k-points of its own for the field's response): 59 s on 4 vCPUs (Intel Xeon).", "pydefect, finite-size charge corrections, 8 runs: 2 s each on 4 vCPUs (AMD EPYC), summing to 16 s.", "Its runs, timed or not, include those on the perfect crystal, and any on an element, but not those behind its hull of competing phases."]}}